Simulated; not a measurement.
{"formula": "RbGeTaSe5", "space_group": "P-1", "property": "relaxed structure and formation energy", "method": {"name": "r²SCAN+rVV10", "program": "dft"}, "notes": ["The values with spin–orbit coupling rest on a further run, with no atom moved. All the others leave it out.", "The hull is built from a list of measured and predicted phases of these elements, in the same method. Most of those were relaxed by a learned potential and then loosely by DFT, which in a few left the potential's cell as it was.", "In our tests the cohesive energies of 22 transition metals missed by 0.4 eV per atom on average, and a compound carries its elements' errors in proportion.", "A label such as Se1 counts that element's sites, in the structure's order.", "Our list of phases has no other structure of this formula, so none was compared."], "caution": "Some of these results are doubtful; see the notes after them.", "values": {"formation_energy_eV_per_atom": -0.83, "energy_above_hull_meV_per_atom": 0, "cohesive_energy_eV_per_atom": 4.17, "band_gap_eV": 0.66, "gap_is_direct": true, "least_direct_gap_eV": 0.66, "density_g_per_cm3": 5.46, "volume_Å3_per_atom": 27.92, "magnetic_order": "none", "formation_energy_with_spin_orbit_eV_per_atom": -0.83, "band_gap_with_spin_orbit_eV": 0.57, "least_direct_gap_with_spin_orbit_eV": 0.57, "dimensions_of_bonding": 3, "is_polar": false, "nearest_neighbours_Å": {"Ge–Se": 2.33, "Ta–Se": 2.45, "Rb–Se": 3.5}, "neighbours": {"Rb": "10 Se at 3.50 to 3.96 Å", "Ge": "4 Se (2 at 2.33, 1 at 2.39 and 1 at 2.40 Å) [GeSe₄ tetrahedron, angles 99 to 115°]", "Ta": "6 Se at 2.45 to 2.69 Å [TaSe₆ octahedron, uneven bonds, angles 78 to 98°]", "Se1": "2 Ta at 2.46 and 2.69 Å (91° apart) and 2 Rb at 3.50 and 3.53 Å", "Se2": "1 Ge at 2.33 Å, 1 Ta at 2.64 Å (Ge–Se–Ta 104°) and 3 Rb (1 at 3.51, 1 at 3.86 and 1 at 3.96 Å)", "Se3": "1 Ge at 2.33 Å, 1 Ta at 2.62 Å (Ge–Se–Ta 107°) and 2 Rb at 3.81 and 3.84 Å", "Se4": "2 Ge at 2.39 and 2.40 Å (81° apart) and 2 Rb at 3.60 and 3.70 Å", "Se5": "2 Ta at 2.45 and 2.67 Å (91° apart) and 1 Rb at 3.71 Å"}, "shortest_distances_of_other_pairs_Å": {"Ge–Ge": 3.12, "Ta–Ta": 3.63, "Ge–Ta": 3.93}, "lowest_mixture_of_other_formulas": [{"formula": "Rb2Ge2Se5", "space_group": "C2/c", "share_of_atoms": 0.562, "formation_energy_eV_per_atom": -0.811, "structure_is_from": "the Materials Project"}, {"formula": "TaSe3", "space_group": "P2_1/m", "share_of_atoms": 0.25, "formation_energy_eV_per_atom": -0.762, "structure_is_from": "the Materials Project"}, {"formula": "TaSe2", "space_group": "P6_3/mmc", "share_of_atoms": 0.188, "formation_energy_eV_per_atom": -0.938, "structure_is_from": "the Materials Project"}], "energy_above_that_mixture_meV_per_atom": -8}, "structure": {"cell": {"a": 7.283, "b": 7.21, "c": 9.329, "alpha": 71.8, "beta": 79.08, "gamma": 75.23}, "sites": [["Rb", "2i", 0.0798, 0.3844, 0.3153], ["Ge", "2i", 0.4798, 0.709, 0.3807], ["Ta", "2i", 0.2593, 0.9741, 0.9964], ["Se", "2i", 0.0657, 0.756, 0.9682], ["Se", "2i", 0.1874, 0.8897, 0.2953], ["Se", "2i", 0.2711, 0.1196, 0.7003], ["Se", "2i", 0.4339, 0.6193, 0.653], ["Se", "2i", 0.4305, 0.2595, 0.9967]], "relaxed_in": "r²SCAN+rVV10", "before_relaxation": {"source": "a calculated one from the Open Quantum Materials Database", "space_group": "P-1", "cell": {"a": 7.332, "b": 7.515, "c": 9.661, "alpha": 69.89, "beta": 78.45, "gamma": 75.8}, "sites": [["Rb", "2i", 0.0931, 0.3619, 0.3114], ["Ge", "2i", 0.4777, 0.7063, 0.3782], ["Ta", "2i", 0.2597, 0.9731, 0.997], ["Se", "2i", 0.0611, 0.7654, 0.9689], ["Se", "2i", 0.1833, 0.8776, 0.2919], ["Se", "2i", 0.2772, 0.1122, 0.7061], ["Se", "2i", 0.4288, 0.6139, 0.6491], ["Se", "2i", 0.4306, 0.2531, 0.9904]]}}, "notes_on_the_results": {"notes": ["DFT reaches this structure both by itself and after a learned potential has taken the relaxation's first steps. No distortion of lower symmetry was looked for, except any that an order of spins or orbitals brings, so the crystal may be unstable against one.", "With a gap as narrow as this crystal's, r²SCAN+rVV10 can put the wrong valley lowest, as it does in Ge.", "Through its 4 Se, Ge shares an edge with 1 Ge, and corners with 2 Ta. Through its 6 Se, Ta shares edges with 2 Ta, and corners with 2 Ge. That count leaves out Rb.", "The formation energy is relative to bcc Rb, diamond Ge, bcc Ta and trigonal Se.", "No moments survive from a start with parallel spins.", "The band gap is direct, at Γ. The conduction bands are as low at the zone-boundary point k = (0, 0, 0.5), to within 0.01 eV. Here k is in the reciprocal axes of the conventional cell.", "At its size, the gap in r²SCAN+rVV10 is typically 20 to 40% too narrow, by our tests, and can be under half the real one."], "on_the_method": {"known_error": "On compounds with a large volume per atom in our tests, it missed measured formation enthalpies by 0.06 eV per atom and volumes by 1.7% on average. Its competing phases and elements may have used any of our builds. Put on one zero, their energies agreed within 0.13 meV per atom in nine of ten, but about one magnetic run in fifty ended in another state."}}, "run_times": {"relaxation_and_ground_state": ["The learned potential PET-MAD, first guess at the structure, which DFT may not use (16 atoms): 15 s on 4 vCPUs (AMD EPYC).", "r²SCAN+rVV10 single point, 6 runs (16 atoms): from 6 s (24 k-points, spin-polarised) to 36 s (128 k-points) on 16 vCPUs, summing to 2.2 min.", "r²SCAN+rVV10 relaxation, 2 runs (16 atoms): 40 s (24 k-points, 7 steps) and 60 s (48 k-points, 9 steps) on 16 vCPUs (Intel Xeon).", "r²SCAN+rVV10 single point with band energies, 2 runs (16 atoms, 60 k-points): 22 s (bands at 29 k-points) and 60 s (bands at 190 k-points) on 16 vCPUs (Intel Xeon).", "r²SCAN+rVV10+SOC single point with band energies (16 atoms, 32 k-points, bands at 13 k-points): 31 s on 16 vCPUs (Intel Xeon).", "Together these used 93 vCPU-minutes."]}}